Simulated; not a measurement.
{"formula": "ErAuSn", "space_group": "F-43m", "property": "orbital make-up of the electronic states", "method": {"name": "r²SCAN, with Löwdin's projections of the states", "program": "our DFT code", "known_error": "In our tests on 61 crystals, our DFT code and VASP agreed within 0.05 eV on a centre and 1 point on a share nine times in ten, but another choice of orbitals often changes a share by 10 to 60% of itself, and typically moves a centre by 0.1 eV, or by 0.3 for an early metal's d and 0.7 for a metal's p."}, "notes": ["Our DFT code projects the states on free atoms' orbitals, made orthogonal by Löwdin's method, and our own script averages over energy, so counts and shares are approximate.", "A shell's centre is the mean energy of the middle 80% of its filled states, over all its element's atoms, and its marks are the means around their 10% and 90% points. Its count includes its share of the bonds, so a formally empty shell has one too.", "Energies are from the valence-band top, and states are counted down to −12 eV, or −17 for Er 5d, Sn 5s and Sn 5p. A shell may have gaps between its marks, so its centre is a mean and needn't be a level. Weight in a distant band can pull a mark far out, and the centre too.", "The shares of the highest filled and the lowest empty state are means over any states that are degenerate with them. Those within 0.3 eV can differ, since a flatter band nearby can outweigh that state.", "The rest of the states lies in shells that aren't named, such as most elements' outer s, or in no orbital, as between the atoms. Most metals' empty p shells aren't projected on, so their neighbours' counts and shares take in part of that weight.", "The d shell of Er is wide enough to take in part of the neighbours' states, so its weight in the filled states can be too high.", "These states are calculated without spin–orbit coupling, which would split Au 5d and Sn 5p, and could mix or swap the make-up of the band edges.", "The remaining notes are on the crystal's structure and ground state.", "Er is calculated as trivalent, with its 4f electrons held in the core, so their moment and levels are left out. Its PAW file is pslibrary's, regenerated with an added f projector that was set by agreement with VASP.", "In an intermetallic compound, boride, carbide or silicide of a transition metal, the gap in r²SCAN can be too wide as well as too narrow.", "With spin–orbit coupling a gap in r²SCAN is usually too narrow, so it needn't be nearer the real one than the gap without.", "The ground state's values with spin–orbit coupling are our DFT code's without it, plus the changes that VASP finds in r²SCAN, since our DFT code can't add it with our PAW files that hold 4f electrons in the core."], "structure": {"cell": {"a": 6.639}, "sites": [["Er", "4a", 0, 0, 0], ["Au", "4c", 0.25, 0.25, 0.25], ["Sn", "4b", 0.5, 0.5, 0.5]], "relaxed_in": "r²SCAN", "starting_structure": "a measured one from the Crystallography Open Database"}, "values": {"filled_shells": {"Er 5d": {"electrons_per_atom": 2.2, "centre_eV": -2.99, "lower_mark_eV": -7.2, "upper_mark_eV": -0.8}, "Au 5d": {"electrons_per_atom": 9.5, "centre_eV": -5.69, "lower_mark_eV": -6.2, "upper_mark_eV": -4.8}, "Sn 5s": {"electrons_per_atom": 1.4, "centre_eV": -7.83, "lower_mark_eV": -9.3, "upper_mark_eV": -3.7}, "Sn 5p": {"electrons_per_atom": 3.1, "centre_eV": -2.79, "lower_mark_eV": -6.1, "upper_mark_eV": -1.1}}, "shares_within_0.3_eV_of_the_valence_band_top_percent": {"Er 5d": 70, "Sn 5p": 20, "Au 5d": 1, "the rest": 8}, "shares_within_0.3_eV_of_the_conduction_band_bottom_percent": {"Er 5d": 54, "Sn 5p": 28, "Au 5d": 12, "the rest": 6}, "shares_of_the_highest_filled_state_percent": {"Er 5d": 81, "Sn 5p": 10, "the rest": 9}, "shares_of_the_lowest_empty_state_percent": {"Er 5d": 55, "Sn 5p": 29, "Au 5d": 13, "the rest": 3}}, "ground_state": {"method": "r²SCAN", "program": "our DFT code", "energy_above_hull_meV_per_atom": 0, "magnetic_order_without_4f_moments": "none"}, "run_times": {"this_property": ["Our DFT code, r²SCAN single point with density of states (3 atoms, 8×8×8 k-mesh, 15×15×15 k-mesh for the density of states): 10 s on 4 vCPUs (AMD EPYC)."]}}